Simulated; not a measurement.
{"formula": "Ti6BiSb", "space_group": "Amm2", "property": "plasma frequency and Fermi velocity", "method": {"name": "r²SCAN", "program": "The DFT code and BoltzTraP2 26.3.1", "known_error": "In our tests on 28 metals, its plasma frequencies missed the measured ones by 13% in the median and were mostly too high, most of all in the magnets Fe and FeSn, at 1.7 and 2.6 times the measured."}, "notes": ["BoltzTraP2 interpolated the bands from 1500 irreducible k-points. The sums over the Fermi surface are at 300 K, without spin–orbit coupling. The plasma frequency is Drude's, unscreened. All electrons are taken to have one mean free path λ, which isn't calculated. Correlations that make electrons heavier are left out.", "These are the figures of the magnetic order that is given, and can change much with that order.", "The remaining notes are on the crystal's structure and ground state.", "r²SCAN can give a metal moments that are too large, or that the real one lacks, and can choose the wrong order."], "caution": "The crystal's structure or ground state is in some doubt; see the notes after the results.", "structure": {"cell": {"a": 4.778, "b": 6.21, "c": 9.827}, "sites": [["Ti", "2a", 0, 0, 0], ["Ti", "2b", 0.5, 0, 0.2598], ["Ti", "4d", 0, 0.2349, 0.724], ["Ti", "4e", 0.5, 0.242, 0.5384], ["Bi", "2a", 0, 0, 0.4615], ["Sb", "2b", 0.5, 0, 0.7985]], "relaxed_in": "r²SCAN", "starting_structure": "a calculated one from the Alexandria database"}, "values": {"plasma_frequency_eV": 1.93, "rms_fermi_velocity_1e5_m_per_s": 1.99, "resistivity_times_mean_free_path_1e-16_ohm_m2": 28.1, "lowest_plasma_frequency_eV": 1.81, "highest_plasma_frequency_eV": 2.14, "resistivity_times_mean_free_path_along_best_axis_1e-16_ohm_m2": 23.0, "resistivity_times_mean_free_path_along_worst_axis_1e-16_ohm_m2": 32.0}, "ground_state": {"method": "r²SCAN", "program": "dft", "energy_above_hull_meV_per_atom": 27, "magnetic_order": "antiferromagnetic"}, "notes_on_the_results": {"notes": ["The plasma frequency is 2.14 eV along a, 1.83 along b and 1.81 along c, with a root mean square of 1.93. On their own k-mesh, these sums have 0.66 states per eV and atom at the Fermi level.", "The resistivity times λ is 23.0 × 10⁻¹⁶ Ω m² along a, 31.2 along b and 32.0 along c, with a harmonic mean of 28.1.", "The remaining notes are on the crystal's structure and ground state.", "Another structure of this formula, one from our own calculations in space group F4_132, lies 18 meV per atom below the crystal.", "In its magnetic order, a distortion strains the crystal by up to 1.2% and shifts atoms by up to 0.05 Å, which is averaged out in the structure that is given."]}, "run_times": {"this_property": ["r²SCAN single point with band energies, 9 runs (16 atoms, 336 k-points, spin-polarised): from 69 s (bands at 82 k-points) to 3.9 min (bands at 500 k-points) on 16 vCPUs, summing to 24 min.", "BoltzTraP2, band interpolation and Boltzmann transport, 4 runs (16 atoms): from 6 s (22 bands, 82 irreducible k-points) to 19 s (24 bands, 1,500 irreducible k-points) on 4 vCPUs (AMD EPYC), summing to 39 s.", "Together these used 6.4 vCPU-hours."]}}